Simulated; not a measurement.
{"formula": "Na2CrVSe4", "space_group": "P2/m", "property": "band gap", "method": {"name": "HSE06, without phonons or spin–orbit coupling", "program": "dft", "known_error": "In our tests on 44 magnetic insulators of 3d metals, HSE06 missed the measured gap, mostly an edge of absorption, by 0.7 eV on average, and was usually too wide."}, "notes": ["HSE06 can open a false gap in a magnetic chalcogenide, pnictide or intermetallic compound of V, Cr, Fe, Co or Ni that is really a metal, or make a real gap far too wide: in one of our tests three times the measured one.", "The remaining notes are on the crystal's structure and ground state.", "r²SCAN can choose the wrong magnetic order, or give one to a crystal that really has none."], "caution": "The crystal's structure or ground state is in some doubt; see the notes after the results.", "structure": {"cell": {"a": 6.544, "b": 3.739, "c": 7.155, "beta": 107.68}, "sites": [["Na", "1a", 0, 0, 0], ["Na", "1e", 0.5, 0.5, 0], ["Cr", "1f", 0, 0.5, 0.5], ["V", "1g", 0.5, 0, 0.5], ["Se", "2m", 0.2316, 0, 0.7048], ["Se", "2n", 0.2622, 0.5, 0.294]], "relaxed_in": "r²SCAN", "starting_structure": "a calculated one from the Alexandria database"}, "values": {"band_gap_eV": 1.05, "gap_type": "direct", "valence_top_at": "Γ", "conduction_bottom_at": "Γ", "least_direct_gap_eV": 1.05}, "ground_state": {"method": "r²SCAN", "program": "dft", "energy_above_hull_meV_per_atom": 1, "band_gap_eV": 0.12, "magnetic_order": "ferromagnetic", "kind_of_order_is_decided_in_this_method": false}, "notes_on_the_results": {"notes": ["Both edges belong to the majority spin.", "The remaining notes are on the crystal's structure and ground state.", "The magnetic order is undecided, since the lowest states are too close to rank with confidence.", "The gap depends on the order: in r²SCAN and on the same k-points, another state, with opposed spins and no net moment, has a gap that is 0.08 eV wider.", "Calculated moments can open a gap as narrow as this crystal's in one that is really a metal, as r²SCAN's do in TaSe₂, though a real gap may also be wider."]}, "run_times": {"this_property": ["HSE06 single point with band energies (8 atoms, 50 k-points, bands at 11 k-points, spin-polarised): 26 s on 16 vCPUs (AMD EPYC)."]}}